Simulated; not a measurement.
{"formula": "TlUO2(HSeO3)(SeO3)", "space_group": "P2_1/c", "property": "effective masses", "method": {"name": "r²SCAN without spin–orbit coupling or phonons, as the bare bands' conductivity masses, averaged over each edge's carriers at 300 K", "program": "The DFT code and BoltzTraP2 26.3.1"}, "notes": ["A carrier's mass is the harmonic mean over directions.", "The distance to the next band is the least at one k-point, among the states within 0.1 eV of the edge.", "Values are capped at 50 mₑ. A heavier mass is only rough, and the interpolation's noise can make it far too light.", "In reality an actinide's 5f bands are much changed by spin–orbit coupling and by correlation, which are left out, so the figures for any edge that is made of them are only a rough guide.", "Coordinates of k are in the reciprocal axes of the conventional cell.", "The remaining notes are on the crystal's structure and ground state.", "Where empty 5f levels set the gap, that in r²SCAN can be far narrower than a hybrid functional's, and we haven't tested it against measurement.", "With spin–orbit coupling a gap in r²SCAN is usually too narrow, so it needn't be nearer the real one than the gap without."], "caution": "Some of these results are doubtful; see the notes after them.", "structure": {"cell": {"a": 8.458, "b": 10.281, "c": 12.395, "beta": 126.98}, "sites": [["Tl", "4e", 0.232, 0.0559, 0.453], ["U", "4e", 0.3098, 0.7106, 0.6849], ["H", "4e", 0.0866, 0.1502, 0.8278], ["Se", "4e", 0.2115, 0.1222, 0.0961], ["Se", "4e", 0.3069, 0.03, 0.8164], ["O", "4e", 0.0479, 0.1996, 0.9457], ["O", "4e", 0.1032, 0.1355, 0.756], ["O", "4e", 0.1763, 0.5974, 0.215], ["O", "4e", 0.2089, 0.5313, 0.5419], ["O", "4e", 0.3098, 0.6093, 0.8032], ["O", "4e", 0.3217, 0.6967, 0.0673], ["O", "4e", 0.3851, 0.1025, 0.7346], ["O", "4e", 0.4268, 0.1752, 0.1279]], "relaxed_in": "r²SCAN", "starting_structure": "a measured one from the Crystallography Open Database"}, "values": {"electron_mass_mₑ": "over 50", "electron_masses_by_direction_mₑ": {"normal to the bc plane": "over 50", "along b": "over 50", "along c": "over 50"}, "electron_density_of_states_mass_mₑ": 47, "effective_density_of_conduction_states_at_300_K_per_cm3": 8e+21, "conduction_bottom_at": "zone-boundary point k = (0.5, 0, 0)", "distance_to_the_next_conduction_band_eV": 0.0, "hole_mass_mₑ": 5.5, "hole_masses_by_direction_mₑ": {"at 16° from the normal to the ab plane": 2.5, "at 16° from a": 9.3, "along b": 26}, "hole_density_of_states_mass_mₑ": 11, "effective_density_of_valence_states_at_300_K_per_cm3": 9e+20, "valence_top_at": "near k = (0.2, 0.17, −0.56)", "distance_to_the_next_valence_band_eV": 0.0}, "ground_state": {"method": "r²SCAN", "program": "dft", "energy_above_hull_meV_per_atom": 0, "magnetic_order": "none"}, "notes_on_the_results": {"notes": ["The conduction band comes within 0.02 eV of its bottom at a point near k = (0.2, 0.17, −0.56) too.", "Electrons, whose edge lies at the zone-boundary point k = (0.5, 0, 0): 400 mₑ normal to the bc plane, 560 along b and 2400 along c, with a harmonic mean of 640. Their band comes within 0.02 eV of that edge at a point near k = (0.2, 0.17, −0.56), where the gap counts as direct. Their density-of-states mass, with all bands and valleys, is 46.7 mₑ. At the edge's own wavevector, the next band lies 0.01 eV higher. Among the states within 0.1 eV of the edge, that vertical distance falls to zero.", "HSE06 puts the valence top at zone-boundary point k = (0.5, 0, 0), so the holes' masses may differ from these.", "The remaining notes are on the crystal's structure and ground state.", "The ground state's band edges weren't searched for again with spin–orbit coupling, so its gap with that may be too wide."], "on_the_method": {"known_error": "We have no test on bands as narrow as its electrons' and holes', whose masses depend strongly on the functional, and whose real carriers often hop as small polarons."}}, "run_times": {"this_property": ["r²SCAN single point with band energies, 6 runs (52 atoms, 12 k-points): from 12 s (bands at 1 k-point) to 2.7 min (bands at 320 k-points) on 16 vCPUs (AMD EPYC), summing to 8.9 min.", "BoltzTraP2, band interpolation and Boltzmann transport (52 atoms, 26 bands, 415 irreducible k-points): 5 s on 4 vCPUs (Intel Xeon).", "Together these used 2.4 vCPU-hours."]}}